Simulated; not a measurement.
{"formula": "Pd(AsF6)Br", "space_group": "P1", "property": "band gap", "method": {"name": "HSE06, without phonons or spin–orbit coupling, but for the values that name the coupling", "program": "dft", "known_error": "We have no test on such crystals, and in our tests on nine compounds of Pd, Pt or Ir without moments, none an oxide, fluoride or chloride, HSE06 missed the measured gap by 0.3 eV on average, either way."}, "notes": ["Coordinates of k are in the reciprocal axes of the conventional cell."], "values": {"band_gap_eV": 1.4, "gap_type": "indirect", "valence_top_at": "zone-boundary point k = (0.5, 0, 0)", "conduction_bottom_at": "zone-boundary point k = (0, 0.5, −0.5)", "least_direct_gap_eV": 1.52, "least_direct_gap_at": "zone-boundary point k = (0, 0.5, −0.5)", "band_gap_with_spin_orbit_eV": 1.38}, "structure": {"cell": {"a": 4.672, "b": 5.031, "c": 6.169, "alpha": 101.35, "beta": 90.06, "gamma": 103.2}, "sites": [["Pd", "1a", 0, 0, 0], ["As", "1a", 0.9807, 0.4736, 0.5078], ["Br", "1a", 0.4732, 0.8816, 0.0449], ["F", "1a", 0.0633, 0.1659, 0.3379], ["F", "1a", 0.103, 0.3787, 0.7392], ["F", "1a", 0.3261, 0.6609, 0.4771], ["F", "1a", 0.6368, 0.2888, 0.5459], ["F", "1a", 0.8555, 0.5563, 0.2725], ["F", "1a", 0.9075, 0.789, 0.6722]], "relaxed_in": "r²SCAN+rVV10", "starting_structure": "a calculated one from the Alexandria database"}, "ground_state": {"method": "r²SCAN+rVV10", "program": "dft", "energy_above_hull_meV_per_atom": 92, "band_gap_eV": 0.28, "magnetic_order": "none"}, "notes_on_the_results": {"notes": ["The gap with spin–orbit coupling is HSE06's, less the 0.02 eV that the coupling takes from the gap in r²SCAN on this structure."]}, "run_times": {"this_property": ["HSE06 single point with band energies (9 atoms, 120 k-points, bands at 4 k-points): 55 s on 16 vCPUs (Intel Xeon).", "r²SCAN single point (9 atoms, 75 k-points): 14 s on 4 vCPUs (Intel Xeon).", "r²SCAN single point (9 atoms, 280 k-points): 20 s on 16 vCPUs (Intel Xeon).", "r²SCAN single point with band energies (9 atoms, 160 k-points, bands at 468 k-points): 20 s on 16 vCPUs (Intel Xeon).", "r²SCAN single point with band energies (9 atoms, 160 k-points, bands at 39 k-points): 33 s on 4 vCPUs (Intel Xeon).", "r²SCAN+SOC single point with band energies (9 atoms, 120 k-points, with a search for the band edges over many further k-points): 61 s on 16 vCPUs (Intel Xeon).", "Together these used 45 vCPU-minutes.", "Of these, the runs added for a study of the band edges with spin–orbit coupling (methods run: r²SCAN, r²SCAN+SOC) used 30 vCPU-minutes.", "A calculation may also rest on runs that weren't added for it."]}}